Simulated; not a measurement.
{"formula": "GeO", "space_group": "Pmn2_1", "property": "spin–orbit splittings at the band edges", "method": {"name": "r²SCAN with spin–orbit coupling", "program": "dft", "known_error": "In our tests on 11 semiconductors with no atom heavier than tellurium, r²SCAN's split-off energies were typically 5% under the measured ones (in Carrier and Wei, arXiv:cond-mat/0403409), while its gaps are usually too narrow, and its spin splittings have had only one test against measurement (Sakano et al., arXiv:1205.3005)."}, "notes": ["The bands, and so the gap, were made self-consistent with spin–orbit coupling, with no atom moved.", "Coordinates of k are in the reciprocal axes of the conventional cell.", "The remaining notes are on the crystal's structure and ground state.", "The gap in r²SCAN+rVV10 is typically 20 to 30% too narrow, by our tests."], "caution": "The crystal's structure or ground state is in some doubt; see the notes after the results.", "structure": {"cell": {"a": 2.962, "b": 4.49, "c": 4.608}, "sites": [["Ge", "2a", 0, 0.2353, 0], ["O", "2a", 0, 0.988, 0.3402]], "relaxed_in": "r²SCAN+rVV10", "starting_structure": "a calculated one from the Alexandria database"}, "values": {"r²SCAN_gap_without_the_coupling_eV": 1.26, "r²SCAN_gap_with_the_coupling_eV": 1.25, "valence_top_at": "near k = (0.25, 0, 0)", "conduction_bottom_at": "near k = (0.5, 0.15, 0.36)", "valence_spin_splitting_meV": 3, "conduction_spin_splitting_meV": 26}, "ground_state": {"method": "r²SCAN+rVV10", "program": "dft", "energy_above_hull_meV_per_atom": 212, "magnetic_order": "none"}, "notes_on_the_results": {"notes": ["Without the coupling, neither edge is a threefold level that lies clear of the other bands, so no split-off energy is given.", "Spins at the valence edge: the band's two branches lie 3.3 meV apart. The edge is a valley away from the k-points at which time reversal makes them meet, so it has no linear coefficient.", "Spins at the conduction edge: the band's two branches lie 26 meV apart, with their spins along [1 0 0]. The edge is a valley away from the k-points at which time reversal makes them meet, so it has no linear coefficient. Of such points the band comes nearest to the edge at the zone-boundary point k = (0.5, 0, 0.5), 74 meV higher, near which its branches part by 2αk, with α of 0.09 eV Å along [0 0 1] and next to nothing across it.", "The remaining notes are on the crystal's structure and ground state.", "Another structure of this formula, one built by analogy with a form of PbO, in space group Pca2_1, lies 42 meV per atom below the crystal."]}, "run_times": {"this_property": ["r²SCAN single point, 2 runs (4 atoms): 5 s (144 k-points) and 8 s (616 k-points) on 4 vCPUs (AMD EPYC).", "r²SCAN single point with band energies, 3 runs (4 atoms, 144 k-points): from 5 s (bands at 31 k-points) to 12 s (bands at 178 k-points) on 4 vCPUs (AMD EPYC), summing to 22 s.", "r²SCAN+SOC single point with band energies (4 atoms, 144 k-points, with a search for the band edges over many further k-points): 15 s on 4 vCPUs (AMD EPYC).", "Together these used 3.3 vCPU-minutes."]}}